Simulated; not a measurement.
{"formula": "LiLaCe2N4", "space_group": "Cmcm", "property": "refractive index and optical absorption", "method": {"name": "r²SCAN by independent particles, moved to HSE06's gap, without excitons, local fields, phonons or spin–orbit coupling", "program": "dft", "known_error": "In our tests on 54 crystals with direct gaps over 1.2 eV, it missed the refractive index measured below the gap by 3% on average, while Abbe numbers were about a quarter too high, and absorption near the edge was often only half the measured."}, "notes": ["The onsets share the error of HSE06's gap. In our three tests on gaps that end in an empty f level, HSE06 without spin–orbit coupling lay 0 to 1.1 eV above the measured optical gap.", "Coordinates of k are in the reciprocal axes of the conventional cell."], "caution": "Some of these results are doubtful; see the notes after them.", "structure": {"cell": {"a": 3.57, "b": 11.562, "c": 11.541}, "sites": [["Li", "4c", 0, 0.162, 0.25], ["La", "4c", 0, 0.897, 0.25], ["Ce", "8f", 0, 0.368, 0.5582], ["N", "4a", 0, 0, 0], ["N", "4c", 0, 0.5519, 0.25], ["N", "8f", 0, 0.2618, 0.1118]], "relaxed_in": "r²SCAN", "starting_structure": "a calculated one from the Alexandria database"}, "values": {"refractive_index_at_long_wavelengths": 2.91, "electronic_permittivity": 8.47, "refractive_index_at_589_nm": 3.37, "refractive_index_at_589_nm_by_polarisation": {"along a": 3.46, "along b": 3.42, "along c": 3.24}, "birefringence_at_long_wavelengths": 0.121, "birefringence_at_589_nm": 0.214, "abbe_number": null, "onset_of_direct_absorption_at_1_per_μm_eV": 2.27, "onset_above_band_gap_eV": 0.48, "onset_of_direct_absorption_at_10_per_μm_eV": 2.52, "direct_absorption_at_589_nm_per_μm": 0.15, "efficiency_of_an_ideal_solar_cell_0.5_μm_thick_by_direct_absorption_percent": 13.8}, "ground_state": {"method": "r²SCAN", "program": "dft", "energy_above_hull_meV_per_atom": 0, "magnetic_order": "none"}, "notes_on_the_results": {"notes": ["Every transition is moved up by 0.68 eV, which makes the least direct gap 2.03 eV, as in HSE06. The band gap in HSE06 is 1.78 eV, and without phonons nothing is absorbed between the two.", "The transition across r²SCAN's least direct gap, at the zone-boundary point k = (0, 1, 0), is weak: its Kane energy 2|p|²/m is 0.03 eV, as a mean over polarisations (0.00 along a, 0.00 along b and 0.10 along c). The first transition at that point whose mean Kane energy is 1 eV or more lies 2.15 eV higher.", "The polarisations' onsets lie close together: their spread, from where one reaches 1 per μm to where all do, is 0.07 eV.", "Up to 9 eV, the mean ε₂, smoothed by 0.1 eV, has peaks of 10 at 3.6 eV and 6.9 at 7.5 eV.", "Light of 589 nm lies above the direct gap, so the index there is the real part of a complex one, which we haven't tested and which can change fast with the wavelength. The mean index rises by 0.5784 from 656 to 486 nm, for an Abbe number of 4.1, which doesn't count, since the crystal absorbs at or near those wavelengths.", "Sunlight (AM1.5G) offers 20.1 mA/cm² above the band gap of 1.78 eV, of which a film 500 nm thick on a mirror, with no reflection at its front, absorbs 10.3 by direct transitions. With only the radiative loss of a perfect absorber with that gap, a film's efficiency would be 13.8%.", "r²SCAN misplaces the f levels of La and Ce, so the transitions from or to them are unreliable.", "Spin–orbit coupling, which is left out, narrows the band gap by 0.08 eV, and may move the onsets by as much.", "The remaining notes are on the crystal's structure and ground state.", "At its size, the gap in r²SCAN is typically 20 to 40% too narrow, by our tests, and can be under half the real one."]}, "run_times": {"this_property": ["HSE06 single point with band energies (16 atoms, 96 k-points, bands at 1 k-point): 2.9 min on 16 vCPUs (AMD EPYC).", "r²SCAN single point with independent-particle optics (16 atoms, 80 k-points, 40-point k-mesh for the optics, 181 bands, k·p interpolation between the k-points): 2.6 min on 4 vCPUs (Intel Xeon).", "r²SCAN single point with independent-particle optics (16 atoms, 80 k-points, 1 k-point for the optics, 94 empty bands): 17 s on 4 vCPUs (AMD EPYC).", "Together these used 57 vCPU-minutes."]}}